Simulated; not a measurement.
{"formula": "AgSbTeO6", "space_group": "P-31c", "property": "Seebeck coefficient against doping and temperature", "of": {"carriers": "electrons"}, "method": {"name": "Boltzmann equation at a constant relaxation time, on r²SCAN's bands with spin–orbit coupling", "program": "The DFT code and BoltzTraP2 26.3.1", "known_error": "In our tests on 18 doped crystals with gaps under 1 eV in r²SCAN, it missed 76 measured coefficients by 24 μV/K in the median, and nine in ten by under 100. Our checks add no k-points between the lines that a note describes, so a value can occasionally be off by several times what they show, above all where many bands cross near an edge, as in a supercell."}, "notes": ["Each mass is that of one parabolic band with as many electrons and the same conductivity or Seebeck coefficient. Those are of the electrons alone, and count the undoped crystal's own among them.", "The values without an axis are for grains of all orientations side by side.", "While one sign of carrier conducts, the coefficient depends on how the relaxation time changes with energy, and not on its length. The second set of values has scattering in proportion to the density of states, which in doped crystals missed measurements by more, nearly always falling short, and sometimes had the wrong sign.", "The highest power factor is sought among the dopings of 10¹⁷ to 10²¹ per cm³ that give the coefficient the carriers' own sign, and leave the Fermi level within 0.5 eV of the gap.", "Doping only moves the Fermi level in the static crystal's bands, which is crude at 10²¹ per cm³. Phonon drag and polarons are left out, and whether the crystal can be so doped or so heated isn't calculated.", "The remaining notes are on the crystal's structure and ground state.", "r²SCAN puts Cu's and Ag's filled d levels too high, so such a compound's gap is typically 0.8 to 1.5 eV too narrow, and can close."], "caution": "Some of these results are doubtful; see the notes after them.", "values": {"net_doping_per_cm3": [1e+18, 1e+19, 1e+20, 1e+21], "seebeck_coefficient_microvolt_per_K": {"300 K": [-358, -172, -50, null], "600 K": [-424, -254, -94, null], "900 K": [-266, -276, -131, null]}, "seebeck_coefficient_with_scattering_by_density_of_states_microvolt_per_K": {"300 K": [-313, -134, -29, null], "600 K": [-393, -209, -60, null], "900 K": [-314, -244, -89, null]}, "seebeck_coefficient_by_axis_microvolt_per_K": {"a": {"300 K": [-358, -172, -50, null], "600 K": [-429, -255, -95, null], "900 K": [-292, -281, -132, null]}, "c": {"300 K": [-358, -172, -49, null], "600 K": [-410, -253, -93, null], "900 K": [-197, -260, -130, null]}}, "conductivity_over_relaxation_time_1e18_per_ohm_m_s": {"300 K": [0.081, 0.8, 7.4, null], "600 K": [0.086, 0.77, 7.3, null], "900 K": [0.41, 0.88, 7.1, null]}, "conductivity_over_relaxation_time_by_axis_1e18_per_ohm_m_s": {"a": {"300 K": [0.09, 0.89, 8.3, null], "600 K": [0.096, 0.87, 8.2, null], "900 K": [0.45, 0.98, 8.0, null]}, "c": {"300 K": [0.061, 0.61, 5.5, null], "600 K": [0.065, 0.58, 5.5, null], "900 K": [0.33, 0.67, 5.3, null]}}, "undoped_seebeck_coefficient_microvolt_per_K": {"600 K": -358, "900 K": -253}, "undoped_seebeck_coefficient_with_scattering_by_density_of_states_microvolt_per_K": {"600 K": -499, "900 K": -323}, "undoped_seebeck_coefficient_by_axis_microvolt_per_K": {"a": {"600 K": -405, "900 K": -284}, "c": {"600 K": -238, "900 K": -172}}, "undoped_conductivity_over_relaxation_time_1e18_per_ohm_m_s": {"600 K": 0.028, "900 K": 0.38}, "undoped_conductivity_over_relaxation_time_by_axis_1e18_per_ohm_m_s": {"a": {"600 K": 0.03, "900 K": 0.41}, "c": {"600 K": 0.023, "900 K": 0.31}}, "undoped_carriers_of_each_sign_per_cm3": {"600 K": 3.1e+17, "900 K": 4.4e+18}, "fermi_level_above_the_conduction_band_bottom_eV": {"300 K": [-0.04, 0.03, 0.21, null], "600 K": [-0.13, -0.01, 0.2, null], "900 K": [-0.13, -0.06, 0.18, null]}, "conductivity_mass_in_electron_masses": {"300 K": [0.35, 0.35, 0.38, null], "600 K": [0.36, 0.36, 0.39, null], "900 K": [0.38, 0.38, 0.4, null]}, "seebeck_mass_in_electron_masses": {"300 K": [0.35, 0.35, 0.36, null], "600 K": [0.35, 0.35, 0.36, null], "900 K": [0.36, 0.36, 0.37, null]}, "highest_power_factor_over_relaxation_time_1e10_W_per_m_K2_s": {"300 K": 2.5, "600 K": 6.8, "900 K": 12}, "doping_at_that_power_factor_per_cm3": {"300 K": 2e+19, "600 K": 5e+19, "900 K": 1e+20}, "seebeck_coefficient_at_that_power_factor_microvolt_per_K": {"300 K": -133, "600 K": -135, "900 K": -134}, "gap_of_these_bands_eV": 0.66}, "structure": {"cell": {"a": 5.25, "c": 10.4}, "sites": [["Ag", "2b", 0, 0, 0], ["Sb", "2c", "1/3", "2/3", 0.25], ["Te", "2d", "2/3", "1/3", 0.25], ["O", "12i", 0.0082, 0.3812, 0.6455]], "relaxed_in": "r²SCAN", "starting_structure": "a calculated one from the Alexandria database"}, "ground_state": {"method": "r²SCAN", "program": "dft", "energy_above_hull_meV_per_atom": 0, "magnetic_order": "none"}, "notes_on_the_results": {"notes": ["The undoped crystal's own electrons and holes change the coefficient by 10 μV/K or more up to 10¹⁸ per cm³ at 600 K and up to 10¹⁹ at 900 K, and the second set's often at heavier doping and lower temperature too. Those values hang on the gap, and on giving electrons and holes the same relaxation time. r²SCAN usually makes a gap too narrow. HSE06 gives these bands a gap of 1.85 eV.", "The bands have a gap of 0.66 eV, against a gap of 0.70 eV without spin–orbit coupling.", "Within 0.3 eV of their bottom, the conduction bands have minima at Γ (one valley).", "The sums count the calculated bands' states within 1.2 eV of the band edges, with BoltzTraP2's limit on the Fermi function's argument (fd._FD_XMAX) set to 60. For the second set, our script finds the mean squared velocity at each energy in bins of 0.005 meV, on up to eight randomly shifted k-meshes.", "BoltzTraP2 interpolated the bands from 289 k-points that symmetry leaves distinct, and misses further points near the edges by about 2 meV. The crystal's lattice planes lie up to 10.4 Å apart, so each k-point near a band edge was put on a line of 16 across the zone, at right angles to those planes. As a check, the sums were repeated with lines of half as many, and with a Fourier series that is smoother from one line to the next, each time with other random shifts. That changes the given tables of Seebeck coefficients and conductivities by 4% or less, with a coefficient's size taken as at least 86 μV/K and at most 500.", "The undoped values hang on the gap, and the coefficient above all on the assumption that electrons and holes have the same relaxation time. At 300 K so few carriers cross the gap that they aren't given.", "A null Seebeck coefficient at one doping is where the Fermi level would lie over 0.5 eV beyond the gap, which wasn't calculated."]}, "run_times": {"this_property": ["r²SCAN+SOC single point with band energies, 3 runs (18 atoms, 75 k-points): from 17 s (bands at 28 k-points) to 40 s (bands at 99 k-points) on 16 vCPUs, summing to 85 s.", "r²SCAN+SOC single point with band energies (18 atoms, 75 k-points, bands at 194 k-points): 13 min on 16 vCPUs (Intel Xeon).", "BoltzTraP2, band interpolation and Boltzmann transport, 3 runs (18 atoms, 8 bands): from 12 s to 15 s (both of those: 289 irreducible k-points) on 4 vCPUs (AMD EPYC), summing to 42 s.", "BoltzTraP2, band interpolation and search for valleys (18 atoms, 8 bands, 101 irreducible k-points): 2 s on 4 vCPUs (Intel Xeon).", "Together these used 4.0 vCPU-hours."]}}